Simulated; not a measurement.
{"formula": "Y3Mg2TiS8", "space_group": "R-3m", "property": "band gap and magnetic moments under pressure", "method": {"name": "r²SCAN, from cells of slightly less and more volume with the shape and atoms relaxed, at 0 K", "program": "dft", "known_error": "In our tests of r²SCAN on nine mostly stiff crystals without moments, the gap's dE/d ln V was on average 1.0 eV from the measured one and its dE/dP 7 meV per GPa, though a soft crystal's error per GPa can be many times that, and those tests say nothing of a magnet's slopes."}, "notes": ["The remaining notes are on the crystal's structure and ground state.", "r²SCAN can choose the wrong magnetic order, or give one to a crystal that really has none."], "caution": "Some of these results are doubtful; see the notes after them.", "values": {"gap_slope_with_pressure_meV_per_GPa": -23.7, "gap_slope_with_log_volume_eV": 1.63, "least_direct_gap_slope_with_log_volume_eV": 0.57, "log_moment_slope_with_log_volume": 0.23, "hydrostatic_bulk_modulus_GPa": 69.0}, "structure": {"cell": {"a": 7.798, "c": 18.72}, "sites": [["Y", "9d", 0.5, 0, 0.5], ["Mg", "6c", 0, 0, 0.3752], ["Ti", "3a", 0, 0, 0], ["S", "6c", 0, 0, 0.2456], ["S", "18h", 0.1555, 0.8445, 0.0785]], "relaxed_in": "r²SCAN", "starting_structure": "a calculated one from the Materials Project"}, "ground_state": {"method": "r²SCAN", "program": "dft", "energy_above_hull_meV_per_atom": 47, "band_gap_eV": 0.45, "magnetic_order": "ferromagnetic", "kind_of_order_is_decided_in_this_method": false}, "notes_on_the_results": {"notes": ["With 2% less and more volume (steps of 0.02 in ln V), and the shape and atoms relaxed, in the same magnetic order, the pressure changes by +1.44 and −1.32 GPa, which is a bulk modulus of 69.0 GPa. Each 1% of volume changes a by 0.33% and c by 0.35%.", "The r²SCAN gap changes by −34 meV when squeezed and by +31 meV when stretched, so dE/d ln V is 1.63 eV and dE/dP is −23.7 meV per GPa.", "The least direct gap changes by −12 meV when squeezed and by +10 meV when stretched, so its dE/d ln V is 0.57 eV and its dE/dP is −8.2 meV per GPa.", "The integral of the spin density's size, which is 0.09 μB per atom, changes by −0.45% when squeezed and by +0.46% when stretched, so d ln m/d ln V is 0.23. The net moment doesn't change.", "A slope of under 1 eV in the volume is within the method's error, so even its sign is unsure.", "The remaining notes are on the crystal's structure and ground state.", "The magnetic order is undecided, since the lowest states are too close to rank with confidence.", "The gap depends on the order: in r²SCAN and on the same k-points, another state, with opposed spins and no net moment, has a gap that is 0.11 eV wider.", "Without a U, the gap in r²SCAN of a compound with moments on an open d shell can be several times too narrow."]}, "run_times": {"this_property": ["r²SCAN relaxation in a fixed cell, 5 runs (14 atoms, 5×5×5 k-mesh, spin-polarised): from 9 s (1 step) to 27 s (4 steps) on 16 vCPUs (AMD EPYC), summing to 80 s.", "r²SCAN single point with band energies, 3 runs (14 atoms, 5×5×5 k-mesh, bands at 16 k-points, spin-polarised): 9 s each on 16 vCPUs (AMD EPYC), summing to 27 s.", "Together these used 29 vCPU-minutes."]}}